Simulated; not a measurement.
{"fragment": "CH2NH2", "formula": "CH4N", "face": "Mo₅Si₃(110)", "about": "Part of a network of reactions for the thermal atomic layer deposition of Mo5Si3 on itself. The slab was cut from the crystal at rev-vdW-DF2's lattice (a = 9.661, c = 4.905 Å), and is 6.8 Å thick, with its lowest 39% of atoms held and Si outermost. In rev-vdW-DF2 it had the lowest surface energy of 18 endings of 3 low-index faces that aren't polar, each in its smallest cell, at chemical potentials midway between those of the film's equilibria with its two neighbouring solids. In rev-vdW-DF2's tests of this slab with Cl, CO and an adatom, a finer k-mesh than the energies' moved an energy of adsorption by up to 0.01 eV (0.7%), a wider cell (where the site was the same) by 0.010 eV (0.5%), and more held layers by 0.11 eV (5.8%), where the percentages are of those energies' mean size.", "method": "Plane-wave PAW DFT. rev-vdW-DF2 made the structures and vibrations, from starts that learned potentials proposed, and r²SCAN+rVV10, optB88-vdW and RPBE are single points on those structures. optB88-vdW is close kin to rev-vdW-DF2, so their agreement shows little, and RPBE has no dispersion, so it binds large fragments too weakly. A star marks what is adsorbed. Each fragment is alone in its cell on a clean face, where a film that grows is crowded and rough. Energies are electronic, with no zero-point energy unless they say so. The slab is Mo30Si24, with its lowest 21 atoms held, in a cell of 1.01 nm² by 22.5 Å, with a dipole correction. Its k-mesh is 2×2 shifted for structures and 3×3 for energies, which are extrapolated from a Gaussian smearing of 0.2 eV. Each energy had a search for lower electronic states. rev-vdW-DF2's also tested for a magnet, and the other methods have spin only where it found one. Free molecules and solids were relaxed in rev-vdW-DF2 too, in cells and meshes of their own, and each method has one cutoff for them and the slab. Atoms count as bonded within 1.22 times the sum of their covalent radii plus 0.1 Å, and hollows of different stacking aren't told apart. Wavenumbers are with the slab held still, so by the reduced mass the stretch of a bond to one of its atoms is too low, by up to about half where that atom is much the lighter.", "search": "The learned potential PET-MAD relaxed 40 starts, which were made by docking it at random sites. It then tried 16 changes to the lowest. Another learned potential relaxed 96 more starts. DFT relaxed 5 of the proposed structures.", "known_errors": ["Against 9 binding energies of H, O and small molecules on Ru, Rh and Ir, derived from measurements, the mean absolute error was 0.33 eV (29% of the mean size) in rev-vdW-DF2, 0.49 (43%) in r²SCAN+rVV10, 0.33 (29%) in optB88-vdW and 0.29 (25%) in RPBE. In rev-vdW-DF2, all of them were too strong. RPBE's error is mostly that of NH₃ and two alkanes, which it binds too weakly or not at all. In rev-vdW-DF2, 7 differences between them of over 0.2 eV (0.61 on average) were 25% off, and 100% had the right sign. So rev-vdW-DF2 missed our pass mark (0.2 eV and 25%, with differences under 50% off and 85% right in sign). Trends between faces are barely tested. No measured case had a halogen, a precursor or a large ligand, or was on Mo or a compound.", "A random 75 early fragments were searched again, about three times as hard and from another seed. In rev-vdW-DF2 that found a state over 0.1 eV lower (3% of a mean formation energy) in 6 of them, by at most 0.8 eV. The larger ones among them had had about 50 to 65 starts on PET-MAD, where later ones have 112."], "formation_energy_eV": {"reaction": "CH4(g) + NH3(g) → CH2NH2* + 1.5 H2(g)", "rev-vdW-DF2": 0.29, "r²SCAN+rVV10": 0.4, "optB88-vdW": 0.28, "RPBE": 1.19, "range": "0.91 eV, 169% of their mean size (0.12 eV without RPBE)", "signs": "agree"}, "in_rev-vdW-DF2": {"bonded": "C to 1 Mo; N to 1 Mo", "bonds_to_the_slab_Å": {"C1–Mo(s)": [2.22], "N4–Mo(s)": [2.22]}, "own_bonds_Å": {"C1–H2": 1.1, "C1–H3": 1.1, "C1–N4": 1.48, "N4–H5": 1.02, "N4–H6": 1.02}, "bader_charge_e": -0.27, "bader_charges_e": {"C1": 0.01, "H2": 0.0, "H3": 0.0, "N4": -1.04, "H5": 0.37, "H6": 0.37}, "work_function_eV": {"clean": 4.92, "with_it": 4.3}, "d_band_centre_of_the_bonded_atoms_when_clean_eV": -0.32, "largest_move_of_a_slab_atom_Å": 0.18, "wavenumbers_cm-1": "43 116 233 396 488 558 571 954 1022 1039 1120 1269 1399 1551 2943 3001 3330 3407", "poses_and_their_eV_above_it_on_the_structures_mesh": [["C to 1 Mo; N to 1 Mo", 0.0], ["C to 1 Si; N to 1 Si", 0.1], ["C to 2 Mo; H to 1 Mo; N to 1 Si", 0.13], ["C to 1 Si; N to 1 Mo", 0.15], ["C to 2 Mo; N to 1 Mo", 0.53]], "structure_Å": "C1 0.00 0.00 1.28; H2 0.90 -0.32 1.82; H3 -0.42 0.87 1.81; N4 -1.00 -1.10 1.29; H5 -0.65 -1.94 1.76; H6 -1.86 -0.84 1.77; Mo(s) 0.46 0.48 -0.84; Mo(s) -1.42 -1.54 -0.84"}, "run_times": ["a search for a fragment's poses with the learned potential PET-MAD (60 atoms): 207 s on 16 vCPUs (Intel Xeon).", "relaxations with a learned potential, and not DFT (60 atoms): 18 s on one shared H100.", "rev-vdW-DF2 relaxation of a slab, 6 runs (54 to 60 atoms): 20 to 152 s each on 16 vCPUs (AMD EPYC, Intel Xeon).", "rev-vdW-DF2 single point on a slab, with a search for lower electronic states, 4 runs (54 to 60 atoms): 14 to 371 s each on 16 vCPUs (AMD EPYC, Intel Xeon).", "r²SCAN+rVV10 single point on a slab, with a search for lower electronic states, 2 runs (54 to 60 atoms): 74 to 105 s each on 16 vCPUs (AMD EPYC, Intel Xeon).", "optB88-vdW single point on a slab, with a search for lower electronic states, 2 runs (54 to 60 atoms): 19 to 35 s each on 16 vCPUs (AMD EPYC).", "RPBE single point on a slab, with a search for lower electronic states, 2 runs (54 to 60 atoms): 16 to 66 s each on 16 vCPUs (AMD EPYC, Intel Xeon).", "rev-vdW-DF2 force constants of an adsorbate by finite differences in the DFT code (60 atoms): 333 s on 16 vCPUs (Intel Xeon)."]}